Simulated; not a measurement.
{"formula": "SrZn5Ga7", "space_group": "Imm2", "property": "electric field gradients and quadrupole couplings", "method": {"name": "r²SCAN", "program": "dft", "known_error": "In our tests on 74 crystals, 83 quadrupole couplings of various elements lay typically 10% from the measured ones, and within 25% four times in five, though small ones can be far off."}, "notes": ["The gradients are for atoms at rest. Vzz is the tensor's principal value of largest size. A coupling is the size of eQVzz/h, for the isotope's tabulated quadrupole moment Q (Stone, IAEA, INDC(NDS)-0833, 2021). A site's number counts its element's sites in the structure's order."], "caution": "Some of these results are doubtful; see the notes after them.", "values": {"sites": {"Sr": {"Vzz_1e21_V_per_m2": 0.72, "asymmetry": 0.26, "isotope": "87Sr", "quadrupole_coupling_size_MHz": 5.34, "highest_NQR_line_MHz": 0.884}, "Zn1": {"Vzz_1e21_V_per_m2": 2.01, "asymmetry": 0.59, "isotope": "67Zn", "quadrupole_coupling_size_MHz": 5.92, "highest_NQR_line_MHz": 1.68}, "Zn2": {"Vzz_1e21_V_per_m2": -0.82, "asymmetry": 0.63, "isotope": "67Zn", "quadrupole_coupling_size_MHz": 2.43, "highest_NQR_line_MHz": 0.684}, "Ga1": {"Vzz_1e21_V_per_m2": 6.13, "asymmetry": 0.51, "Vzz_axis": "along a", "isotope": "69Ga", "quadrupole_coupling_size_MHz": 25.3, "highest_NQR_line_MHz": 13.2}, "Ga2": {"Vzz_1e21_V_per_m2": 4.43, "asymmetry": 0.76, "Vzz_axis": "along a", "isotope": "69Ga", "quadrupole_coupling_size_MHz": 18.3, "highest_NQR_line_MHz": 10.0}, "Ga3": {"Vzz_1e21_V_per_m2": 2.27, "asymmetry": 0.07, "Vzz_axis": "along c", "isotope": "69Ga", "quadrupole_coupling_size_MHz": 9.4, "highest_NQR_line_MHz": 4.71}, "Ga4": {"Vzz_1e21_V_per_m2": 3.2, "asymmetry": 0.13, "Vzz_axis": "at 78° to its shortest bond (to Zn)", "isotope": "69Ga", "quadrupole_coupling_size_MHz": 13.2, "highest_NQR_line_MHz": 6.64}, "Ga5": {"Vzz_1e21_V_per_m2": 5.95, "asymmetry": 0.48, "Vzz_axis": "along a", "isotope": "69Ga", "quadrupole_coupling_size_MHz": 24.6, "highest_NQR_line_MHz": 12.8}}}, "structure": {"cell": {"a": 5.557, "b": 9.057, "c": 9.08}, "sites": [["Sr", "2a", 0, 0, 0], ["Zn", "2b", 0, 0.5, 0.2775], ["Zn", "8e", 0.2508, 0.2468, 0.7489], ["Ga", "2a", 0, 0, 0.3542], ["Ga", "2a", 0, 0, 0.6459], ["Ga", "2b", 0, 0.5, 0.7189], ["Ga", "4d", 0, 0.2873, 0.4978], ["Ga", "4d", 0, 0.3539, 0.9992]], "relaxed_in": "r²SCAN", "starting_structure": "a calculated one from the Alexandria database"}, "ground_state": {"method": "r²SCAN", "program": "dft", "energy_above_hull_meV_per_atom": 119, "magnetic_order": "none"}, "notes_on_the_results": {"notes": ["At Ga3, a coarser mesh of k-points changes the gradient by 6%.", "By Löwdin's projections, Ga1's p orbital along the axis of Vzz holds 0.59 electrons, and the two across it 0.81 each on average; Ga2's p orbital along the axis of Vzz holds 0.78 electrons, and the two across it 0.83 each on average; Ga5's p orbital along the axis of Vzz holds 0.60 electrons, and the two across it 0.85 each on average. These counts move charge from anions to cations, so they compare only between sites with like neighbours, and to about 0.03 electron. In our tests such counts followed large changes of a gradient, but not always those of about 10%.", "At Sr, Zn1 and Zn2, a coarser mesh of k-points may change the gradient by up to a quarter, or by 0.04 × 10²¹ V/m² where it is small."]}, "run_times": {"this_property": ["r²SCAN single point with electric field gradients, 2 runs (13 atoms): 17 s (384 k-points) and 50 s (864 k-points) on 16 vCPUs (Intel Xeon).", "r²SCAN single point (13 atoms, 384 k-points): 42 s on 16 vCPUs (Intel Xeon).", "Together these used 29 vCPU-minutes."]}}